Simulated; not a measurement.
{"formula": "C11H12OS2", "space_group": "P-1", "property": "orbital make-up of the electronic states", "method": {"name": "r²SCAN+rVV10, with Löwdin's projections of the states", "program": "our DFT code", "known_error": "In our tests on 61 crystals, our DFT code and VASP agreed within 0.05 eV on a centre and 1 point on a share nine times in ten, but another choice of orbitals often changes a share by 10 to 60% of itself, and typically moves a centre by 0.1 eV, or by 0.3 for an early metal's d and 0.7 for a metal's p."}, "notes": ["Our DFT code projects the states on free atoms' orbitals, made orthogonal by Löwdin's method, and our own script averages over energy, so counts and shares are approximate.", "A shell's centre is the mean energy of the middle 80% of its filled states, over all its element's atoms, and its marks are the means around their 10% and 90% points. Its count includes its share of the bonds, so a formally empty shell has one too.", "Energies are from the valence-band top, and states are counted down to −12 eV. A shell may have gaps between its marks, so its centre is a mean and needn't be a level. Weight in a distant band can pull a mark far out, and the centre too.", "The shares of the highest filled and the lowest empty state are means over any states that are degenerate with them. Those within 0.3 eV can differ, since a flatter band nearby can outweigh that state.", "The rest of the states lies in shells that aren't named, such as most elements' outer s, or in no orbital, as between the atoms.", "The remaining notes are on the crystal's structure and ground state.", "In a crystal of molecules, the gap in r²SCAN+rVV10 was typically 35 to 45% narrower than by G₀W₀ in our tests."], "caution": "Some of these results are doubtful; see the notes after them.", "values": {"filled_shells": {"C 2p": {"electrons_per_atom": 2.8, "centre_eV": -4.84, "lower_mark_eV": -9.1, "upper_mark_eV": -1.3}, "H 1s": {"electrons_per_atom": 0.7, "centre_eV": -5.65, "lower_mark_eV": -10.1, "upper_mark_eV": -3.0}, "O 2p": {"electrons_per_atom": 4.6, "centre_eV": -5.29, "lower_mark_eV": -9.7, "upper_mark_eV": -1.5}, "S 3p": {"electrons_per_atom": 4.1, "centre_eV": -2.19, "lower_mark_eV": -6.1, "upper_mark_eV": -0.2}}, "shares_within_0.3_eV_of_the_valence_band_top_percent": {"C 2p": 46, "S 3p": 45, "O 2p": 6, "H 1s": 2, "the rest": 1}, "shares_within_0.3_eV_of_the_conduction_band_bottom_percent": {"C 2p": 64, "S 3p": 23, "O 2p": 7, "H 1s": 2, "the rest": 4}, "shares_of_the_highest_filled_state_percent": {"C 2p": 53, "S 3p": 39, "O 2p": 5, "H 1s": 2, "the rest": 1}, "shares_of_the_lowest_empty_state_percent": {"C 2p": 65, "S 3p": 22, "O 2p": 8, "H 1s": 2, "the rest": 4}}, "structure": {"cell": {"a": 4.977, "b": 7.899, "c": 14.076, "alpha": 83.07, "beta": 90.01, "gamma": 73.89}, "sites": [["C", "2i", 0.0123, 0.3054, 0.2115], ["C", "2i", 0.0477, 0.0076, 0.1211], ["C", "2i", 0.1032, 0.6818, 0.4959], ["C", "2i", 0.1131, 0.9677, 0.7973], ["C", "2i", 0.1252, 0.8173, 0.752], ["C", "2i", 0.1626, 0.2845, 0.1278], ["C", "2i", 0.1808, 0.1321, 0.0843], ["C", "2i", 0.2658, 0.0962, 0.7643], ["C", "2i", 0.299, 0.4205, 0.0844], ["C", "2i", 0.4118, 0.0897, 0.6806], ["C", "2i", 0.4386, 0.7905, 0.3562], ["H", "2i", -0.0035, 0.4221, 0.247], ["H", "2i", 0.0211, 0.3307, 0.5651], ["H", "2i", 0.0329, 0.2717, 0.4463], ["H", "2i", 0.0652, 0.8903, 0.0863], ["H", "2i", 0.2855, 0.4321, 0.0064], ["H", "2i", 0.2537, 0.5552, 0.5212], ["H", "2i", 0.2499, 0.7914, 0.6895], ["H", "2i", 0.2988, 0.1129, 0.0197], ["H", "2i", 0.3674, 0.2997, 0.7913], ["H", "2i", 0.2029, 0.5505, 0.1071], ["H", "2i", 0.4098, -0.0162, 0.6386], ["H", "2i", 0.5212, 0.3822, 0.1058], ["O", "2i", 0.2555, 0.2191, 0.8213], ["S", "2i", 0.279, 0.8483, 0.4628], ["S", "2i", 0.4085, 0.6127, 0.3067]], "relaxed_in": "r²SCAN+rVV10", "starting_structure": "a measured one from the Crystallography Open Database"}, "ground_state": {"method": "r²SCAN+rVV10", "program": "our DFT code", "energy_above_hull_meV_per_atom": 140, "magnetic_order": "none"}, "notes_on_the_results": {"notes": ["What a shell has below the lowest energy that is counted, as in the 2s bands of N, O and F, is left out, so its count can be short. That limit may run through a band here, so the marks and centres of H 1s may depend on it.", "The remaining notes are on the crystal's structure and ground state.", "Its volume ends 7% smaller than in the measured structure from which it began. The calculation leaves out thermal and zero-point expansion."]}, "run_times": {"this_property": ["Our DFT code, r²SCAN+rVV10 single point with density of states (52 atoms, 72 k-points, 384-point k-mesh for the density of states): 2.1 min on 16 vCPUs (Intel Xeon)."]}}